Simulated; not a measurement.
{"material": "amorphous SiO₂/largely crystalline HfO₂ with an oxide layer of 50% Pr and 50% W", "family": "dipole layers between amorphous silica and largely crystalline hafnia", "design": {"dopant": "Pr", "codopant": "W", "share": 50}, "added_cations_1e14_per_cm2": {"Pr": 3.63, "W": 3.63}, "method": "Learned potentials made this structure. NEP89 quenched the two films, and PET-MAD relaxed them, and then, with every mass set to 25 u, melted the middle of the stack at 5000 K, held it at 3200 K for 4.5 ps, cooled it to 1400 K in 9 ps and then to 100 K, and relaxed it. r²SCAN in our DFT code at 500 eV (PAW, Γ point, dipole correction) then relaxed it for up to 12 steps, towards 0.12 eV/Å. Atoms tagged 0 stayed where the potentials put them, and those tagged 2 moved as one body. The undoped stacks' and crystalline oxides' values were calculated beforehand in our DFT code, with the same PAW files. A threshold shift is the vacuum step of a blank, which is the same stack with a layer of HfO₂, less this stack's. The learned potential is poor for open 4f shells, so it melted La in place of Pr, and only the DFT relaxation tells the two apart. There Pr is trivalent, with its 4f electrons held in the core, so their levels are left out of the gap.", "check_against_measurements": "This method missed its check: for six elements, differences between mean shifts were 0.32 V off, where 0.25 was allowed and predicting no change gives 0.44. That supports a large change's direction, and not its size. The other quantities are unchecked. No measured shift was compared for Pr. No measured shift was compared for W.", "limits": "There is no silicon channel, gate metal or fixed charge, and the layer was put at the interface by hand. The potentials have no explicit long-range electrostatics. PET-MAD's energies favour large dipoles more than r²SCAN's do, so it probably exaggerates differences between layers. The slab's free faces can set its gap. The melt's height is fixed by an assumed volume for each oxide, which the added thickness mostly repeats.", "note": "This is one small glass. Its step scatters from glass to glass by 0.6 to 1.2 V, depending on the layer, so only the mean of many is a prediction. A state's shares are as our DFT code divides it among the atoms, and another division would give other shares.", "caution": "Some of these results are doubtful; see the notes after them.", "zero_of_the_shifts": "The blank only adds HfO₂ to HfO₂, which should shift nothing, yet its vacuum step lies 0.26 ± 0.05 V from that of the stack with no layer, for an unknown cause. So the zero of these shifts is unsure by about that much, and those from the blank were mostly more negative than the measured ones.", "threshold_shift_of_all_cells_V": {"mean": -0.408, "standard_error": 0.081, "cells": 127, "mean_from_the_stack_with_no_layer": -0.145}, "r2SCAN": {"vacuum_step_hafnia_less_silica_eV": -2.019, "slab_gap_eV": 3.276, "highest_filled_state_shares": {"Si": 0.04, "O": 0.95, "Hf": 0.0, "Pr": 0.01, "W": 0.0}, "lowest_empty_state_shares": {"Si": 0.0, "O": 0.4, "Hf": 0.04, "Pr": 0.04, "W": 0.52}, "threshold_shift_V": 0.772, "largest_force_left_eV_per_angstrom": 0.158, "dopants": {"Pr": {"effective_coordination_number": 6.01, "oxygen_bond_angstrom": 2.459, "share_of_its_oxygens_on_Si": 0.33, "share_of_its_oxygens_on_Hf": 0.29}, "W": {"effective_coordination_number": 4.02, "oxygen_bond_angstrom": 1.791, "share_of_its_oxygens_on_Si": 0.0, "share_of_its_oxygens_on_Hf": 0.41}}, "Si_O_Si_bridges": 44, "oxygens_on_one_Si": 8, "O_O_bonds": 0}, "structure_from_the_learned_potentials": {"cell_angstrom": [10.5, 10.5, 30.0], "elements": "Si O O O O O O Si O Si O O Si O Si Si O O O O O O O Si O Si Si Si O Si O O Si O Si O O O Si Si O O O O O O Si Si O O O O O O Si Si O O O O O Si Si O O O O Si O Si O Si Hf O O Hf O O Hf Hf Hf O O Hf O O Hf O O O O O O Hf Hf O O Hf O O O O O O O O Hf O O Hf O O Hf Hf O O Hf O O O O O O Hf O Hf O O O Hf O O O Hf Hf Hf Hf O O O O O Hf Hf O O Pr W Pr O O W O W O Pr Pr O O O O O W O O O O O O O", "tags": "11101010101011101001100101010110001111101001011000011100110100110100000121111222111222112121221211121112111222122122121122212111121221212121222211111111111111111111111111", "positions_angstrom": [[7.472, 3.286, 13.49], [2.403, 10.274, 11.323], [8.286, 4.636, 12.93], [4.388, 4.452, 6.086], [2.561, 7.619, 11.696], [7.135, 4.186, 6.019], [2.147, 2.4, 11.811], [8.097, 5.47, 6.395], [6.796, 0.014, 12.025], [2.338, 1.19, 5.831], [6.361, 1.443, 9.826], [5.652, 2.505, 7.464], [5.518, 7.318, 9.655], [6.944, 6.552, 9.879], [9.091, 4.797, 11.507], [0.326, 8.301, 8.456], [8.123, 8.382, 11.714], [5.387, 7.601, 8.064], [7.51, 8.94, 6.998], [5.962, 8.27, 13.224], [10.394, 3.848, 11.612], [2.685, 3.723, 7.799], [7.8, 0.941, 7.588], [1.364, 3.588, 11.0], [9.202, 10.196, 5.442], [6.117, 1.331, 11.438], [0.176, 9.542, 5.774], [3.307, 6.16, 11.427], [9.549, 5.746, 5.694], [3.076, 1.241, 11.138], [9.621, 6.302, 11.295], [5.148, 8.707, 5.802], [6.307, 1.23, 8.236], [0.181, 9.492, 7.388], [1.726, 8.83, 11.028], [4.113, 5.902, 12.772], [9.524, 8.172, 9.418], [4.256, 6.424, 10.121], [7.368, 5.19, 9.132], [5.132, 10.328, 6.059], [6.467, 3.919, 14.594], [1.743, 5.409, 5.859], [5.978, 4.854, 8.3], [2.242, 4.965, 11.015], [0.517, 6.892, 7.666], [3.314, 1.634, 9.565], [5.34, 6.29, 17.776], [0.481, 6.482, 6.092], [0.49, 7.967, 5.306], [2.345, 2.781, 5.373], [3.814, 0.568, 5.513], [5.691, 8.641, 10.579], [1.606, 8.607, 9.414], [8.085, 4.316, 10.303], [2.765, 4.144, 6.228], [6.256, 7.944, 6.734], [6.782, 2.574, 12.226], [8.616, 9.811, 15.034], [8.501, 5.274, 7.97], [4.54, 1.278, 11.791], [6.557, 0.323, 5.396], [7.849, 10.387, 6.327], [6.615, 8.911, 11.922], [0.222, 8.733, 11.648], [1.267, 0.123, 5.201], [1.096, 2.917, 9.523], [5.297, 0.058, 7.684], [2.272, 2.344, 8.544], [1.971, 1.234, 7.414], [5.749, 4.013, 6.91], [7.004, 6.656, 6.115], [9.464, 7.896, 11.03], [9.934, 2.219, 24.364], [4.488, 0.462, 20.88], [4.495, 4.01, 20.979], [0.314, 5.662, 20.712], [2.775, 4.189, 17.262], [3.536, 3.968, 24.79], [2.093, 7.467, 23.268], [4.684, 5.716, 24.356], [3.043, 3.885, 19.489], [7.04, 0.38, 21.155], [1.795, 7.498, 21.085], [9.932, 5.718, 24.372], [5.934, 5.717, 22.771], [5.976, 0.466, 24.738], [0.442, 2.188, 20.69], [1.803, 3.898, 21.168], [8.784, 7.47, 24.799], [6.618, 6.485, 18.795], [8.787, 0.475, 24.798], [9.814, 0.491, 21.013], [8.785, 3.967, 24.794], [4.682, 9.214, 24.362], [0.495, 9.216, 20.7], [0.683, 9.212, 22.787], [7.014, 9.23, 19.171], [8.376, 3.747, 19.212], [7.034, 7.45, 21.102], [0.727, 3.97, 24.736], [9.584, 2.079, 18.945], [9.888, 7.21, 14.873], [7.064, 4.178, 20.845], [3.211, 9.215, 22.974], [2.756, 0.659, 17.229], [1.836, 0.47, 21.08], [2.76, 7.451, 19.141], [8.463, 2.22, 22.974], [0.727, 0.468, 24.737], [7.349, 7.469, 23.265], [8.551, 2.462, 14.363], [3.535, 7.466, 24.789], [9.934, 9.218, 24.374], [5.69, 5.739, 20.65], [8.462, 9.221, 22.987], [3.208, 5.717, 22.973], [8.39, 0.444, 19.561], [0.69, 2.217, 22.781], [4.747, 9.882, 18.659], [0.034, 4.612, 16.254], [0.682, 5.721, 22.785], [3.214, 2.216, 22.98], [5.976, 3.973, 24.737], [5.608, 2.223, 20.68], [3.536, 0.465, 24.793], [5.625, 9.236, 20.677], [9.792, 3.868, 20.819], [7.04, 2.097, 19.306], [4.691, 5.112, 18.772], [7.35, 0.47, 23.27], [9.796, 7.443, 20.9], [8.461, 5.72, 22.984], [5.975, 7.463, 24.733], [8.414, 7.533, 19.365], [7.347, 3.97, 23.265], [3.056, 0.589, 19.313], [4.682, 2.217, 24.369], [7.795, 3.874, 17.296], [5.936, 2.223, 22.786], [4.461, 7.507, 20.409], [0.726, 7.469, 24.746], [5.937, 9.213, 22.78], [2.098, 3.966, 23.264], [2.099, 0.466, 23.266], [3.221, 9.671, 14.748], [1.969, 9.267, 19.184], [8.239, 5.402, 15.688], [1.623, 5.401, 16.51], [4.362, 7.407, 14.432], [1.078, 1.238, 14.94], [5.592, 0.971, 16.551], [6.175, 10.052, 17.409], [1.807, 2.252, 19.2], [2.706, 0.723, 15.443], [8.556, 7.64, 17.203], [9.528, 1.449, 16.032], [5.193, 3.304, 16.4], [6.062, 8.751, 16.289], [2.383, 5.777, 14.998], [7.945, 0.213, 17.469], [9.575, 9.25, 19.212], [1.853, 5.611, 19.353], [9.515, 8.59, 15.924], [4.154, 7.364, 17.661], [9.28, 5.669, 19.158], [1.485, 6.989, 17.331], [3.746, 2.086, 14.975], [0.335, 9.578, 16.526], [4.333, 2.286, 19.03], [5.744, 5.791, 16.308]]}, "structure_after_r2SCAN": {"cell_angstrom": [10.5, 10.5, 30.0], "elements": "Si O O O O O O Si O Si O O Si O Si Si O O O O O O O Si O Si Si Si O Si O O Si O Si O O O Si Si O O O O O O Si Si O O O O O O Si Si O O O O O Si Si O O O O Si O Si O Si Hf O O Hf O O Hf Hf Hf O O Hf O O Hf O O O O O O Hf Hf O O Hf O O O O O O O O Hf O O Hf O O Hf Hf O O Hf O O O O O O Hf O Hf O O O Hf O O O Hf Hf Hf Hf O O O O O Hf Hf O O Pr W Pr O O W O W O Pr Pr O O O O O W O O O O O O O", "tags": "11101010101011101001100101010110001111101001011000011100110100110100000121111222111222112121221211121112111222122122121122212111121221212121222211111111111111111111111111", "positions_angstrom": [[7.2, 3.372, 13.32], [2.308, 10.302, 11.258], [8.134, 4.679, 12.808], [4.388, 4.452, 6.086], [2.636, 7.674, 11.69], [7.135, 4.186, 6.019], [2.128, 2.413, 11.781], [8.097, 5.47, 6.395], [6.68, -0.065, 12.098], [2.338, 1.19, 5.831], [6.331, 1.32, 9.826], [5.652, 2.505, 7.464], [5.496, 7.281, 9.653], [6.928, 6.522, 9.892], [9.059, 4.775, 11.452], [0.326, 8.301, 8.456], [8.13, 8.398, 11.67], [5.387, 7.601, 8.064], [7.51, 8.94, 6.998], [6.07, 8.029, 13.254], [10.352, 3.825, 11.622], [2.685, 3.723, 7.799], [7.8, 0.941, 7.588], [1.316, 3.587, 10.979], [9.202, 10.196, 5.442], [6.042, 1.231, 11.421], [0.176, 9.542, 5.774], [3.272, 6.123, 11.389], [9.549, 5.746, 5.694], [3.035, 1.241, 11.106], [9.596, 6.275, 11.245], [5.148, 8.707, 5.802], [6.307, 1.23, 8.236], [0.181, 9.492, 7.388], [1.714, 8.827, 11.0], [4.014, 5.878, 12.761], [9.523, 8.184, 9.409], [4.226, 6.375, 10.087], [7.364, 5.178, 9.119], [5.132, 10.328, 6.059], [6.088, 4.151, 14.19], [1.743, 5.409, 5.859], [5.978, 4.854, 8.3], [2.157, 4.988, 10.964], [0.517, 6.892, 7.666], [3.324, 1.656, 9.557], [4.648, 6.721, 17.193], [0.481, 6.482, 6.092], [0.49, 7.967, 5.306], [2.345, 2.781, 5.373], [3.814, 0.568, 5.513], [5.636, 8.565, 10.644], [1.617, 8.565, 9.402], [8.089, 4.263, 10.244], [2.765, 4.144, 6.228], [6.256, 7.944, 6.734], [6.656, 2.576, 12.051], [8.183, 10.103, 14.633], [8.501, 5.274, 7.97], [4.472, 1.184, 11.797], [6.557, 0.323, 5.396], [7.849, 10.387, 6.327], [6.605, 8.818, 11.965], [0.237, 8.664, 11.646], [1.267, 0.123, 5.201], [1.071, 2.9, 9.507], [5.297, 0.058, 7.684], [2.272, 2.344, 8.544], [1.971, 1.234, 7.414], [5.749, 4.013, 6.91], [7.004, 6.656, 6.115], [9.462, 7.873, 11.008], [9.174, 2.678, 23.782], [3.758, 0.925, 20.304], [3.752, 4.477, 20.39], [-0.408, 6.12, 20.134], [2.054, 4.704, 16.686], [2.776, 4.427, 24.208], [1.333, 7.926, 22.686], [3.924, 6.175, 23.774], [2.321, 4.338, 18.877], [6.298, 0.839, 20.586], [1.057, 7.972, 20.508], [9.172, 6.177, 23.79], [5.174, 6.176, 22.19], [5.216, 0.925, 24.156], [-0.271, 2.648, 20.099], [1.077, 4.326, 20.581], [8.024, 7.928, 24.217], [5.878, 7.012, 18.233], [8.027, 0.934, 24.216], [9.079, 0.962, 20.446], [8.025, 4.426, 24.212], [3.923, 9.673, 23.78], [-0.226, 9.681, 20.12], [-0.077, 9.671, 22.205], [6.32, 9.696, 18.625], [7.651, 4.211, 18.642], [6.297, 7.906, 20.538], [-0.033, 4.429, 24.155], [8.882, 2.522, 18.33], [9.424, 7.525, 14.382], [6.33, 4.638, 20.279], [2.451, 9.674, 22.392], [2.07, 1.109, 16.66], [1.105, 0.942, 20.504], [2.029, 7.92, 18.542], [7.703, 2.679, 22.393], [-0.033, 0.927, 24.155], [6.589, 7.928, 22.683], [8.124, 2.542, 14.295], [2.776, 7.925, 24.207], [9.174, 9.677, 23.792], [4.96, 6.194, 20.063], [7.702, 9.68, 22.406], [2.448, 6.176, 22.391], [7.655, 0.905, 19.015], [-0.07, 2.676, 22.199], [4.051, 10.294, 18.101], [-0.664, 5.055, 15.646], [-0.078, 6.18, 22.203], [2.454, 2.674, 22.398], [5.217, 4.432, 24.155], [4.873, 2.692, 20.096], [2.776, 0.924, 24.211], [4.89, 9.683, 20.09], [9.074, 4.309, 20.257], [6.328, 2.555, 18.746], [4.063, 5.492, 18.154], [6.59, 0.929, 22.688], [9.075, 7.92, 20.342], [7.701, 6.179, 22.402], [5.216, 7.922, 24.151], [7.705, 7.983, 18.806], [6.587, 4.429, 22.683], [2.356, 1.039, 18.726], [3.922, 2.676, 23.787], [6.964, 4.544, 16.848], [5.176, 2.682, 22.204], [3.727, 7.946, 19.815], [-0.034, 7.928, 24.164], [5.177, 9.672, 22.198], [1.338, 4.425, 22.682], [1.339, 0.925, 22.684], [2.942, 10.138, 14.232], [1.259, 9.74, 18.624], [7.516, 5.922, 15.016], [0.902, 5.885, 15.889], [3.906, 7.781, 14.053], [0.624, 1.438, 14.317], [4.823, 1.36, 15.999], [5.502, 10.481, 16.851], [1.091, 2.7, 18.591], [2.275, 1.165, 14.874], [7.943, 7.982, 16.667], [9.304, 1.608, 15.827], [4.648, 3.762, 15.931], [5.402, 9.136, 15.78], [1.733, 6.376, 14.438], [7.241, 0.682, 16.917], [8.86, 9.717, 18.634], [1.192, 6.079, 18.847], [9.066, 8.871, 15.486], [3.408, 7.736, 17.045], [8.58, 6.128, 18.647], [0.685, 7.406, 16.837], [3.148, 2.663, 14.482], [-0.145, 9.892, 16.135], [3.628, 2.742, 18.44], [5.059, 6.248, 15.714]]}, "notes_on_the_results": {"known_limit": "Where our DFT code holds a lanthanide's 4f shell in the core, it uses pslibrary's PAW files with an added f projector. That projector was set by agreement with VASP, so a repeat in VASP isn't wholly independent. "}, "run_times": ["melt and quench of 2 cells with the learned potential PET-MAD, 64 runs (170 atoms): 2,576 to 5,684 s each on 4 vCPUs (AMD EPYC, Intel Xeon).", "r²SCAN relaxation in our DFT code, 128 runs (170 atoms): 158 to 1,750 s each on 16 vCPUs (AMD EPYC, Intel Xeon).", "HSE06 single point in our DFT code, 4 runs (170 atoms): 580 to 999 s each on 16 vCPUs (AMD EPYC, Intel Xeon)."]}